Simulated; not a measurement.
{"fragment": "CCN", "formula": "C2N", "face": "TaSi₂(10-12)", "about": "Part of a survey of atoms and small clusters of C, B, Si and P, some with N or O, which a precursor or co-reactant might leave in the thermal atomic layer deposition of TaSi2 on itself. The slab was cut from the crystal at rev-vdW-DF2's lattice (a = 4.800, c = 6.586 Å), and is 7.6 Å thick, with its lowest 52% of atoms held and Si outermost. In rev-vdW-DF2 it had the lowest surface energy of 24 endings of 6 low-index faces that aren't polar, each in its smallest cell, at chemical potentials midway between those of the film's equilibria with its two neighbouring solids. In rev-vdW-DF2's tests of this slab with Cl, CO and an adatom, a finer k-mesh than the energies' moved an energy of adsorption by up to 0.009 eV (0.6%), a wider cell (where the site was the same) by 0.01 eV (0.7%), and more held layers by 0.06 eV (3.8%), where the percentages are of those energies' mean size.", "method": "Plane-wave PAW DFT. rev-vdW-DF2 made the structures and vibrations, from starts that learned potentials proposed, and r²SCAN+rVV10, optB88-vdW and RPBE are single points on those structures. optB88-vdW is close kin to rev-vdW-DF2, so their agreement shows little, and RPBE has no dispersion, so it binds large fragments too weakly. A star marks what is adsorbed. Each fragment is alone in its cell on a clean face, where a film that grows is crowded and rough. Energies are electronic, with no zero-point energy unless they say so. The slab is Ta27Si60, with its lowest 45 atoms held, in a cell of 1.53 nm² by 22.5 Å, with a dipole correction. Its k-mesh is 2×2 shifted for structures and 3×3 shifted for energies, which are extrapolated from a Gaussian smearing of 0.2 eV. Each energy had a search for lower electronic states. rev-vdW-DF2's also tested for a magnet, and the other methods have spin only where it found one. Free molecules and solids were relaxed in rev-vdW-DF2 too, in cells and meshes of their own, and each method has one cutoff for them and the slab. Atoms count as bonded within 1.22 times the sum of their covalent radii plus 0.1 Å, and hollows of different stacking aren't told apart. Wavenumbers are with the slab held still, so by the reduced mass the stretch of a bond to one of its atoms is too low, by up to about half where that atom is much the lighter.", "search": "The learned potential PET-MAD relaxed 112 starts, which were made by docking it at random sites. It then tried 64 changes to the lowest. Another learned potential relaxed 144 more starts. DFT relaxed 5 of the proposed structures.", "known_errors": ["Against 9 binding energies of H, O and small molecules on Ru, Rh and Ir, derived from measurements, the mean absolute error was 0.33 eV (29% of the mean size) in rev-vdW-DF2, 0.49 (43%) in r²SCAN+rVV10, 0.33 (29%) in optB88-vdW and 0.29 (25%) in RPBE. In rev-vdW-DF2, all of them were too strong. RPBE's error is mostly that of NH₃ and two alkanes, which it binds too weakly or not at all. In rev-vdW-DF2, 7 differences between them of over 0.2 eV (0.61 on average) were 25% off, and 100% had the right sign. So rev-vdW-DF2 missed our pass mark (0.2 eV and 25%, with differences under 50% off and 85% right in sign). Trends between faces are barely tested. No measured case had a halogen, a precursor or a large ligand, or was on Mo or a compound.", "No measured case had B, Si, P, a bare cluster or a C–C scission, and the error in an energy of formation grows with each atom.", "A random 75 early fragments were searched again, about three times as hard and from another seed. In rev-vdW-DF2 that found a state over 0.1 eV lower (3% of a mean formation energy) in 6 of them, by at most 0.8 eV. The larger ones among them had had about 50 to 65 starts on PET-MAD, where later ones have 112."], "formation_energy_eV": {"reaction": "2 CH4(g) + NH3(g) → CCN* + 5.5 H2(g)", "rev-vdW-DF2": 3.07, "r²SCAN+rVV10": 3.49, "optB88-vdW": 2.96, "RPBE": 4.1, "range": "1.14 eV, 33% of their mean size (0.53 eV without RPBE)", "signs": "agree"}, "in_rev-vdW-DF2": {"bonded": "C to 1 Si and 2 Ta; C to 1 Ta; N to 1 Si and 1 Ta", "bonds_to_the_slab_Å": {"C1–Si(s)": [1.86], "C1–Ta(s)": [2.33, 2.34], "C2–Ta(s)": [2.28], "N3–Si(s)": [1.81], "N3–Ta(s)": [2.39]}, "own_bonds_Å": {"C1–C2": 1.32, "C2–N3": 1.26}, "bader_charge_e": -2.07, "bader_charges_e": {"C1": -0.96, "C2": 0.42, "N3": -1.53}, "work_function_eV": {"clean": 4.94, "with_it": 4.83}, "d_band_centre_of_the_bonded_atoms_when_clean_eV": 0.59, "largest_move_of_a_slab_atom_Å": 0.92, "wavenumbers_cm-1": "210 296 302 378 406 490 560 1241 1781", "poses_and_their_eV_above_it_on_the_structures_mesh": [["C to 1 Si and 2 Ta; C to 1 Ta; N to 1 Si and 1 Ta", 0.0], ["C to 2 Si and 1 Ta; C to 2 Ta; N to 1 Si and 2 Ta", 0.04], ["C to 1 Si and 2 Ta; C to 2 Ta; N to 1 Si and 1 Ta", 0.32], ["C to 2 Si and 1 Ta; C to 2 Ta; N to 1 Si and 1 Ta", 0.36], ["C to 2 Si and 1 Ta; C to 1 Ta; N to 2 Ta", 0.39]], "structure_Å": "C1 0.00 0.00 0.10; C2 0.89 0.82 0.64; N3 1.99 1.41 0.72; Ta(s) -1.12 1.18 -1.57; Ta(s) 1.92 0.00 -1.21; Si(s) -1.36 -1.26 -0.07; Si(s) 2.77 2.60 -0.40"}, "notes_on_the_results": {"doubts": ["It moves an atom of the slab by 0.92 Å, so it doesn't simply lie on the face as that was cut."]}, "run_times": ["a search for a fragment's poses with the learned potential PET-MAD (90 atoms): 634 s on 16 vCPUs (Intel Xeon).", "relaxations with a learned potential, and not DFT (90 atoms): 20 s on one shared H100.", "rev-vdW-DF2 relaxation of a slab, 6 runs (87 to 90 atoms): 36 to 232 s each on 16 vCPUs (AMD EPYC, Intel Xeon).", "rev-vdW-DF2 single point on a slab, with a search for lower electronic states, 4 runs (87 to 90 atoms): 24 to 856 s each on 16 vCPUs (AMD EPYC, Intel Xeon).", "r²SCAN+rVV10 single point on a slab, with a search for lower electronic states, 2 runs (87 to 90 atoms): 109 to 240 s each on 16 vCPUs (AMD EPYC).", "optB88-vdW single point on a slab, with a search for lower electronic states, 2 runs (87 to 90 atoms): 45 to 67 s each on 16 vCPUs (AMD EPYC).", "RPBE single point on a slab, with a search for lower electronic states, 2 runs (87 to 90 atoms): 39 to 212 s each on 16 vCPUs (AMD EPYC, Intel Xeon).", "rev-vdW-DF2 force constants of an adsorbate by finite differences in the DFT code (90 atoms): 387 s on 16 vCPUs (AMD EPYC)."]}